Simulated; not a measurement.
{"material": "amorphous Ta₉₁Y₉ oxide", "family": "amorphous high-κ oxides", "design": {"base": "Ta", "second": "Y", "second_percent": 9, "third": null, "third_percent": 0, "fourth": null, "fourth_percent": 0, "nitrogen": 0}, "nominal_atomic_percent": {"O": 70.67, "Ta": 26.69, "Y": 2.64}, "method": "One cell of this glass, which learned potentials quenched from the melt and DFT then relaxed. One cell's values scatter about the glass's. Springs kept the hot anions from pairing. So fast a quench leaves more disorder than a real glass has, and the composition may really crystallise or unmix. VASP then calculated the cells in r²SCAN+rVV10 at one k-point, without spin. A cell counts as relaxed if no force is over 0.15 eV/Å. A learned potential proposes how the ions follow a strain or a field, and directions in which it slides are pinned. That can leave one cell's modulus a fifth too high. The moduli are Voigt's averages, an upper bound. Neighbours are counted within 1.32 times the cation's usual distance to its three nearest anions, and their means are over the cations. The mean bond length averages each kind of bond's median. The formation energy is from the elements' crystals and molecules, whose runs had their own cutoff and k-meshes, with no correction. The electrons' responses are plain r²SCAN's. The spectrum is of independent electrons on a finer mesh, with the empty bands raised by HSE06's shift. Tauc's line is fitted where α is 30,000 to 200,000 per cm, and no gap is given where it ends well below the cells' lowest transitions. The index is at 633 nm, from ε∞ in a finite field, with that spectrum's dispersion.", "check_against_measurements": {"summary": "Against measurements on dense films and bulk glasses of oxides and oxynitrides, this method's mean error, and its root-mean-square error in a change, were: density 1% low and 5% (45 cases); Young's modulus 18% low and 21% (29 cases); index 1% high and 3% (34 cases); dielectric constant κ 3% low and 37% (76 cases); Tauc gap 13% low and 23% (31 cases, and 1 with no value). Over amorphous materials of all sorts, they were 1% high and 2% for 50 bond lengths, and 1% high and 13% for 53 coordination numbers. No formation energy or thermal conductivity was compared.", "properties": {"density": {"bar": "met", "least_change_taken_as_resolved": "12%"}, "Young's modulus": {"bar": "missed, with an error in a change of 21% (23% among films), against a bar of 11% and 64% for predicting no change", "least_change_taken_as_resolved": "26%"}, "refractive index": {"bar": "missed, with an error in a change of 4.1% among films, against a bar of 3.5% and 19% for predicting no change", "least_change_taken_as_resolved": "7%"}, "dielectric constant κ": {"bar": "missed, with an error in a change of 37% (45% among films), against a bar of 15% and 90% for predicting no change", "least_change_taken_as_resolved": "57%"}, "Tauc gap": {"bar": "missed, with an error in a change of 23%, against a bar of 9% and 39% for predicting no change", "least_change_taken_as_resolved": "26%"}, "mean bond length": {"bar": "missed, with an error in a change of 2.7% among films, against a bar of 2% and 22% for predicting no change", "least_change_taken_as_resolved": "4%"}, "mean coordination number": {"bar": "missed, with an error in a change of 13% (15% among films), against a bar of 10% and 69% for predicting no change", "least_change_taken_as_resolved": "17%"}}}, "atoms_in_the_cell": {"O": 72, "Ta": 27, "Y": 3}, "density_g_per_cm3": 7.502, "youngs_modulus_gpa": 88.48, "mean_coordination": 5.833, "mean_bond_length_angstrom": 2.011, "formation_energy_ev_per_atom": -3.111, "static_dielectric_constant": 20.716, "refractive_index": 2.116, "tauc_gap_ev": 4.544, "bulk_modulus_gpa": 63.877, "shear_modulus_gpa": 34.858, "electronic_dielectric_constant": 4.294, "hse06_gap_between_levels_at_gamma_ev": 4.608, "failures": [], "structure_from_the_learned_potential": {"cubic_cell_side_angstrom": 11.307, "positions_angstrom": {"O": [[3.238, 6.835, 9.46], [9.945, 3.512, 6.381], [9.789, 6.821, 1.248], [1.905, 1.324, 9.7], [8.068, 1.732, 7.405], [7.389, 4.769, 6.011], [1.038, 7.821, 1.178], [10.702, 0.422, 8.166], [4.435, 7.548, 6.306], [4.516, 4.777, 6.531], [3.031, 9.396, 4.633], [5.489, 0.507, 9.015], [8.786, 10.895, 6.058], [5.264, 4.921, 1.275], [2.061, 0.066, 3.337], [5.398, 8.581, 8.681], [0.852, 2.735, 7.408], [0.16, 8.232, 7.262], [8.851, 4.336, 8.502], [10.1, 1.809, 1.752], [6.158, 5.974, 4.187], [10.486, 9.215, 4.806], [4.695, 10.861, 6.096], [9.727, 0.01, 3.26], [4.613, 7.337, 0.549], [5.66, 8.746, 2.523], [10.144, 8.993, 11.127], [7.276, 0.847, 1.179], [1.842, 5.363, 2.675], [7.341, 11.219, 3.566], [10.475, 4.556, 1.931], [1.682, 6.939, 5.529], [7.035, 10.076, 7.742], [8.115, 0.241, 9.761], [0.631, 0.402, 0.709], [4.811, 0.054, 3.017], [9.215, 9.471, 8.409], [8.665, 2.212, 4.378], [5.02, 2.107, 11.23], [0.704, 7.359, 9.98], [6.882, 6.357, 9.061], [1.596, 3.661, 4.824], [0.579, 9.948, 9.635], [7.216, 7.421, 6.824], [2.866, 4.164, 10.05], [3.178, 1.672, 5.06], [7.427, 8.484, 10.498], [8.09, 9.544, 1.795], [7.887, 3.373, 2.164], [0.12, 1.271, 4.632], [7.915, 8.391, 4.414], [6.245, 2.646, 5.402], [1.796, 0.309, 6.749], [1.19, 2.357, 2.433], [3.931, 6.84, 3.324], [0.611, 5.282, 8.337], [2.509, 9.803, 0.27], [8.258, 5.056, 11.277], [9.642, 6.61, 5.908], [0.955, 5.219, 0.16], [8.677, 5.649, 3.703], [5.628, 10.536, 0.222], [4.225, 3.858, 3.716], [0.222, 9.932, 2.32], [7.335, 6.804, 1.632], [3.267, 10.259, 8.654], [11.212, 6.879, 3.604], [2.984, 3.385, 1.169], [7.289, 2.698, 10.16], [10.876, 3.04, 9.828], [5.445, 4.489, 9.694], [9.278, 7.181, 8.995]], "Ta": [[7.813, 6.611, 5.142], [6.566, 1.016, 10.589], [8.191, 2.962, 5.994], [7.467, 4.601, 9.718], [6.222, 10.425, 2.051], [2.414, 3.685, 3.1], [10.751, 3.803, 8.181], [8.482, 1.569, 2.566], [3.59, 11.251, 4.41], [0.274, 0.545, 2.696], [8.572, 8.222, 0.63], [8.905, 0.073, 8.014], [8.715, 5.079, 1.918], [8.78, 10.112, 4.436], [11.133, 7.563, 5.369], [1.361, 1.991, 5.76], [4.41, 3.839, 11.252], [10.778, 8.331, 8.974], [1.517, 11.286, 8.594], [1.732, 5.735, 9.821], [5.12, 10.4, 7.841], [3.301, 7.608, 4.913], [0.336, 6.259, 1.83], [5.408, 6.739, 2.043], [0.702, 9.693, 0.519], [5.471, 4.299, 5.077], [7.585, 8.215, 8.531]], "Y": [[4.082, 8.911, 10.536], [1.037, 2.564, 0.096], [4.894, 6.303, 8.115]]}}, "structure_relaxed_by_dft": {"cubic_cell_side_angstrom": 11.175, "positions_angstrom": {"O": [[3.359, 6.686, 9.337], [10.057, 3.046, 6.275], [9.806, 6.812, 1.355], [1.958, 1.219, 9.429], [7.772, 1.61, 7.411], [7.388, 4.788, 5.899], [1.178, 7.771, 1.251], [10.574, 0.505, 7.948], [4.536, 8.156, 6.497], [4.347, 5.475, 6.044], [2.812, 9.131, 4.706], [5.335, 11.155, 9.053], [8.764, 10.826, 5.984], [5.185, 4.906, 1.143], [1.698, 10.982, 3.304], [5.517, 8.316, 8.758], [1.055, 2.808, 7.444], [0.334, 8.442, 7.178], [8.669, 4.024, 8.116], [9.812, 1.865, 1.69], [6.281, 5.904, 3.982], [10.411, 9.169, 4.675], [4.519, 10.887, 5.975], [9.393, 0.073, 3.138], [4.497, 7.413, 0.66], [5.641, 8.588, 2.702], [10.064, 8.797, 10.85], [6.989, 0.871, 1.305], [1.996, 5.161, 2.618], [7.082, 11.104, 3.717], [10.481, 4.504, 1.906], [1.816, 6.798, 5.769], [6.953, 9.855, 7.508], [8.005, 0.122, 9.708], [0.557, 0.387, 0.586], [4.441, 11.102, 3.132], [9.149, 9.317, 8.295], [8.281, 2.256, 4.455], [4.876, 1.978, 10.926], [0.985, 7.499, 9.903], [6.979, 6.165, 9.04], [1.269, 3.779, 4.667], [0.541, 9.958, 9.473], [7.126, 7.216, 6.787], [2.806, 4.058, 9.887], [2.717, 1.844, 4.564], [7.466, 8.378, 10.418], [7.958, 9.479, 1.883], [7.694, 3.489, 2.227], [11.045, 1.278, 4.419], [7.768, 8.317, 4.431], [5.995, 2.859, 5.811], [1.774, 0.4, 6.335], [1.136, 2.232, 2.31], [3.949, 6.74, 3.454], [0.519, 5.366, 8.26], [2.518, 9.827, 0.248], [8.4, 4.872, 11.07], [9.706, 6.65, 5.921], [1.032, 5.248, 0.142], [8.815, 5.674, 3.666], [5.552, 10.338, 0.376], [4.302, 3.744, 3.632], [10.993, 9.777, 2.045], [7.301, 6.714, 1.545], [3.126, 9.992, 8.301], [0.201, 6.828, 3.676], [3.04, 3.218, 1.176], [7.201, 2.523, 10.116], [10.744, 3.064, 9.756], [5.445, 4.344, 9.473], [9.323, 6.994, 8.8]], "Ta": [[7.916, 6.541, 5.091], [6.36, 0.76, 10.481], [8.061, 2.957, 6.141], [7.461, 4.334, 9.598], [6.001, 10.335, 2.281], [2.428, 3.403, 3.101], [10.707, 3.738, 8.082], [8.221, 1.658, 2.579], [3.131, 11.086, 4.503], [0.06, 0.489, 2.526], [8.531, 8.168, 0.744], [8.77, 0.039, 7.93], [8.73, 5.063, 1.859], [8.667, 9.998, 4.385], [0.028, 7.607, 5.374], [0.935, 2.177, 5.598], [4.354, 3.747, 11.033], [10.73, 8.223, 8.878], [1.498, 11.126, 8.268], [1.767, 5.737, 9.676], [5.012, 9.933, 7.496], [3.431, 7.432, 5.131], [0.527, 6.17, 1.896], [5.347, 6.668, 2.06], [0.714, 9.528, 0.384], [5.43, 4.412, 4.948], [7.575, 8.046, 8.475]], "Y": [[4.113, 8.954, 10.408], [1.139, 2.459, 0.015], [5.034, 6.248, 8.057]]}}, "run_times": ["melt and quench on the learned potential PET-MAD-S 1.6 (with VASP's single points, to correct its pressure), 6 runs (102 to 103 atoms): 6,411 to 10,492 s each on 4 vCPUs (AMD EPYC).", "r²SCAN+rVV10 relaxation in VASP, 6 runs (102 to 103 atoms): 381 to 3,103 s each on 16 vCPUs (AMD EPYC, Intel Xeon).", "r²SCAN response to a field in VASP, 4 runs (102 to 103 atoms): 2,335 to 4,666 s each on 16 vCPUs (AMD EPYC).", "r²SCAN+rVV10 force constants in VASP, 4 runs (102 to 103 atoms): 524 to 835 s each on 16 vCPUs (AMD EPYC, Intel Xeon).", "r²SCAN+rVV10 elastic constants in VASP, 6 runs (102 to 103 atoms): 1,132 to 2,086 s each on 16 vCPUs (AMD EPYC, Intel Xeon).", "HSE06 levels in VASP, 4 runs (102 to 103 atoms): 269 to 408 s each on 16 vCPUs (AMD EPYC, Intel Xeon).", "r²SCAN optical spectrum in VASP, 4 runs (102 to 103 atoms): 913 to 1,246 s each on 16 vCPUs (AMD EPYC)."]}